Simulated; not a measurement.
{"formula": "ScMgPdAl", "space_group": "F-43m", "property": "optical response and colour of a metal", "method": {"name": "r²SCAN", "program": "dft", "known_error": "In our tests on 21 metals, its reflectance near 633 nm missed the measured one by 4 percentage points in the median, but by 19 to 28 in copper, TiN and AuAl₂, and in an earlier test by 38 in VN."}, "notes": ["The spectrum is that of independent particles, without local fields or spin–orbit coupling. The free electrons' damping isn't calculated, but taken as 0.1 eV. The transitions between bands are smeared by 0.1 eV, and their lifetimes, which would smooth peaks and dips, are left out.", "A reflectance is a flat surface's at normal incidence, and the colour is that of its mirror reflection in daylight. They and ε are means over polarisations. The film is free-standing and has that mean ε, and the sunlight is AM1.5G. The sphere is far smaller than the wavelength, and a value for a range is a mean over photon energy. The dip is the lowest clear local minimum from 390 to 750 nm, and its place is only rough.", "The lowest plasmon is taken as the first energy at which ε₁ rises through zero with an ε₂ under 2, or under 5 if that zero is sharp. The strongest peak of energy loss can lie far higher. Over 8 eV ε₁ often grazes zero, so the plasmon can be many eV wide, and another zero could have counted. Its energy hasn't been tested against measurement."], "values": {"unscreened_plasma_energy_of_free_electrons_eV": 1.99, "lowest_plasmon_eV": 13.42, "interband_onset_eV": 0.9, "reflectance_percent": {"450 nm": 38, "550 nm": 45, "633 nm": 59, "650 nm": 58}, "permittivity_at_633_nm": {"ε1": -1.3, "ε2": 26}, "dip_in_reflectance": {"wavelength_nm": 420, "reflectance_percent": 36}, "interband_ε2": {"0.5 eV": 0.19, "0.75 eV": 0.07, "1 eV": 8.1, "1.25 eV": 30, "1.5 eV": 36, "2 eV": 24, "3 eV": 11, "5 eV": 8.7}, "plasmonic_quality_−ε1/ε2_at_633_nm": 0.05, "colour_CIELAB": {"L*": 75, "a*": 6, "b*": 11, "C*": 13}, "sunlight_absorbed_by_an_opaque_piece_percent": 49, "daylight_through_a_10_nm_film_percent": 29, "absorption_of_a_small_sphere_in_water_um2_per_um3": {"400 to 700 nm": 14, "700 to 1350 nm": 2.6}, "mean_interband_ε2_from_800_to_2500_nm": 15}, "structure": {"cell": {"a": 6.481}, "sites": [["Sc", "4a", 0, 0, 0], ["Mg", "4c", 0.25, 0.25, 0.25], ["Pd", "4d", 0.75, 0.75, 0.75], ["Al", "4b", 0.5, 0.5, 0.5]], "relaxed_in": "r²SCAN", "starting_structure": "a calculated one from the Open Quantum Materials Database"}, "ground_state": {"method": "r²SCAN", "program": "dft", "energy_above_hull_meV_per_atom": 97, "magnetic_order": "none"}, "notes_on_the_results": {"notes": ["The mean ε₁ first rises through zero at 0.38 eV, but with an ε₂ of 7.2 that is too damped to count as a plasmon. The lowest zero that is sharp, or has little loss, is the plasmon at 13.42 eV.", "Up to 8 eV, the mean ε₂ of the transitions between bands has local peaks of 36 at 1.5 eV, 22 at 3.6 eV, 13 at 5.3 eV and 4.1 at 7.2 eV. It first reaches 1 at 0.90 eV. A clear window, in which it stays under 1 just above the plasmon, is looked for only where the plasmon lies under 5 eV.", "Between 0.5 and 5 eV, a small sphere of it in water absorbs with its most prominent peak at 2.66 eV, where its cross-section for each volume is 18 μm² per μm³ and ε is 3.6 + 11i. By 5 eV that cross-section has risen further, to 61. The sphere's plasmon needs ε₁ near −3.5 and a small ε₂."]}, "run_times": {"this_property": ["r²SCAN single point with independent-particle optics (4 atoms, 1,024 k-points, 53 bands, k·p interpolation between the k-points): 21 s on 4 vCPUs (Intel Xeon)."]}}